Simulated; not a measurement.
{"formula": "Na2SrTa2O7", "space_group": "I4/mmm", "property": "spin–orbit splittings at the band edges", "method": {"name": "r²SCAN with spin–orbit coupling", "program": "dft", "known_error": "In our tests on 11 semiconductors with no atom heavier than tellurium, r²SCAN's split-off energies were typically 5% under the measured ones (in Carrier and Wei, arXiv:cond-mat/0403409), while its gaps are usually too narrow, and its spin splittings have had only one test against measurement (Sakano et al., arXiv:1205.3005)."}, "notes": ["The bands, and so the gap, were made self-consistent with spin–orbit coupling, with no atom moved.", "The crystal has an inversion, which with time reversal keeps every level twofold, so no band's spins are split.", "Coordinates of k are in the reciprocal axes of the conventional cell.", "The remaining notes are on the crystal's structure and ground state.", "The gap in r²SCAN is typically 20 to 30% too narrow, by our tests."], "structure": {"cell": {"a": 3.95, "c": 20.48}, "sites": [["Na", "4e", 0, 0, 0.1966], ["Sr", "2a", 0, 0, 0], ["Ta", "4e", 0, 0, 0.3963], ["O", "2b", 0, 0, 0.5], ["O", "4e", 0, 0, 0.3063], ["O", "8g", 0, 0.5, 0.0939]], "relaxed_in": "r²SCAN", "starting_structure": "a calculated one, made by putting other elements into a structure from the Materials Project or the Crystallography Open Database and relaxing it with the learned potential PET-OMat"}, "values": {"r²SCAN_gap_without_the_coupling_eV": 2.61, "r²SCAN_gap_with_the_coupling_eV": 2.6, "valence_top_at": "zone-boundary point k = (0.5, 0.5, 0)", "conduction_bottom_at": "Γ", "valence_spin_splitting_meV": 0, "valence_spin_splitting_coefficient_α_eV_Å": 0, "conduction_spin_splitting_meV": 0, "conduction_spin_splitting_coefficient_α_eV_Å": 0}, "ground_state": {"method": "r²SCAN", "program": "dft", "energy_above_hull_meV_per_atom": 16, "magnetic_order": "none"}, "notes_on_the_results": {"notes": ["Without the coupling, neither edge is a threefold level that lies clear of the other bands, so no split-off energy is given."]}, "run_times": {"this_property": ["r²SCAN+SOC single point with band energies (12 atoms, 64 k-points, with a search for the band edges over many further k-points): 12 s on 16 vCPUs (Intel Xeon)."]}}